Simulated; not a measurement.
{"formula": "Mg2ZnCrN4", "space_group": "I-42m", "property": "dielectric response", "method": {"name": "r²SCAN perturbation theory, at 0 K", "program": "dft", "known_error": "In our tests against measurements, in r²SCAN, electronic permittivities over 5, in transition metals' compounds, were typically 16% too high (12 crystals), and static ones under 20 in those compounds were 13% off (10, mostly measured at room temperature)."}, "notes": ["In our tests on crystals that have gaps under 1.5 eV and no Pb or Bi, the electronic permittivity was up to 40% off.", "The indices and the reflectance, at normal incidence, hold well below the gap and above the vibrations, and the polarisability is by Clausius and Mossotti's relation. A single permittivity is a mean over directions, and the single index and the reflectance follow from the mean electronic permittivity. The principal indices are listed lowest first, and the birefringence is their spread.", "Tensors have x along a and y in the plane of a and b, and a Born tensor is that of the atom at its site's listed position, with a row for each direction of the field.", "The listed frequencies are harmonic, at Γ and transverse, with each degenerate set given once. Stability away from Γ wasn't calculated.", "The static permittivity is for a cell that keeps its shape, so it leaves out any part from a piezoelectric strain."], "caution": "Some of these results are doubtful; see the notes after them.", "values": {"static_permittivity": 14.0, "electronic_permittivity": 6.44, "ionic_permittivity": 7.51, "refractive_index": 2.54, "principal_refractive_indices": [2.314, 2.643, 2.643], "birefringence": 0.329, "reflectance_below_the_gap": 0.189, "electronic_polarisability_Å3_per_formula_unit": 14.4, "static_permittivity_tensor": [[15.9, 0, 0], [0, 15.9, 0], [0, 0, 9.97]], "electronic_permittivity_tensor": [[6.99, 0, 0], [0, 6.99, 0], [0, 0, 5.35]], "born_charges_e": [{"site": "Mg", "mean": 2.2, "tensor": [[1.88, 0.63, 0], [-0.63, 1.88, 0], [0, 0, 2.84]]}, {"site": "Zn", "mean": 2.33, "tensor": [[3.13, 0, 0], [0, 3.13, 0], [0, 0, 0.71]]}, {"site": "Cr", "mean": 3.36, "tensor": [[3.77, 0, 0], [0, 3.77, 0], [0, 0, 2.56]]}, {"site": "N", "mean": -2.52, "tensor": [[-2.67, -1.27, 1.3], [-1.27, -2.67, 1.3], [0.81, 0.81, -2.24]]}], "infrared_active_frequencies_cm-1": [173, 174, 300, 331, 401, 463, 484, 552, 718, 744], "permittivity_that_each_adds": [1.3, 0.01, 2.35, 0.15, 0.75, 0.05, 0.3, 0.35, 1.78, 0.48], "other_optical_frequencies_cm-1": [279, 485, 545, 608, 860], "highest_polar_longitudinal_frequency_cm-1": 864}, "structure": {"cell": {"a": 4.562, "c": 9.011}, "sites": [["Mg", "4d", 0, 0.5, 0.25], ["Zn", "2a", 0, 0, 0], ["Cr", "2b", 0, 0, 0.5], ["N", "8i", 0.221, 0.221, 0.3895]], "relaxed_in": "r²SCAN", "starting_structure": "a calculated one from the Alexandria database"}, "ground_state": {"method": "r²SCAN", "program": "dft", "energy_above_hull_meV_per_atom": 37, "magnetic_order": "none"}, "notes_on_the_results": {"notes": ["The k-mesh may be coarse for the vibrations. It wasn't refined further, since a small error in their forces would change the static permittivity by under 4%.", "Of the 7.51 that the ions add to the mean permittivity, 2.35 comes from the vibration at 300 cm⁻¹ (kinetic energy 33% Mg, 32% Cr and 28% N), 1.78 from that at 718 cm⁻¹ (68% N and 31% Cr) and 1.30 from that at 173 cm⁻¹ (61% Zn, 22% Mg and 15% N). The polar vibrations' mean frequency, weighted by what each adds and taken over inverse squares, is 301 cm⁻¹.", "The lowest optical vibration's kinetic energy is 61% Zn, 22% Mg and 15% N, and the highest one's 100% N.", "The remaining notes are on the crystal's structure and ground state.", "At its size, the gap in r²SCAN is typically 20 to 40% too narrow, by our tests, and can be under half the real one."]}, "run_times": {"this_property": ["r²SCAN DFPT Γ-point phonons, permittivity and Born charges with their ground state (8 atoms, 147 k-points, further k-points of its own for the field's response): 16 s on 16 vCPUs (Intel Xeon)."]}}